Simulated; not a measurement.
{"formula": "Hf4AuSi4", "space_group": "C2/m", "property": "relaxed structure and formation energy", "method": {"name": "r²SCAN", "program": "our DFT code", "known_error": "On alloys and other crystals with few anions or none in our tests, it missed measured formation enthalpies by 0.05 eV per atom and volumes by 1.5% on average. Its competing phases and elements may have used any of our builds. Put on one zero, their energies agreed within 0.13 meV per atom in nine of ten, but about one magnetic run in fifty ended in another state."}, "notes": ["A learned potential took the relaxation's first steps, and DFT finished it. No distortion of lower symmetry was looked for, except any that an order of spins or orbitals brings, so the crystal may be unstable against one.", "The values with spin–orbit coupling rest on a further run, with no atom moved. All the others leave it out. In our tests on six compounds, our DFT code and VASP differed by 0.01 eV per atom on average in the coupling's effect on the formation energy.", "The hull is built from a list of measured and predicted phases of these elements, in the same method. Most of those were relaxed by a learned potential and then loosely by DFT, which in a few left the potential's cell as it was.", "In our tests the cohesive energies of 22 transition metals missed by 0.4 eV per atom on average, and a compound carries its elements' errors in proportion.", "The states at the Fermi level are averaged over about 0.1 eV.", "A label such as Hf1 counts that element's sites, in the structure's order.", "The formation energy is relative to hcp Hf, fcc Au and diamond Si.", "Our list of phases has no other structure of this formula, so none was compared."], "structure": {"cell": {"a": 9.756, "b": 3.799, "c": 8.813, "beta": 110.73}, "sites": [["Hf", "4i", 0.1072, 0, 0.3836], ["Hf", "4i", 0.2463, 0, 0.8376], ["Au", "2a", 0, 0, 0], ["Si", "4i", 0.3833, 0, 0.3887], ["Si", "4i", 0.4579, 0, 0.1606]], "relaxed_in": "r²SCAN", "before_relaxation": {"source": "a guess, made by putting other elements into another crystal's structure, and relaxing or resizing it with learned potentials", "space_group": "C2/m", "cell": {"a": 9.734, "b": 3.797, "c": 8.802, "beta": 110.61}, "sites": [["Hf", "4i", 0.1078, 0, 0.3839], ["Hf", "4i", 0.2457, 0, 0.838], ["Au", "2a", 0, 0, 0], ["Si", "4i", 0.384, 0, 0.3907], ["Si", "4i", 0.4578, 0, 0.1597]]}}, "values": {"formation_energy_eV_per_atom": -0.763, "energy_above_hull_meV_per_atom": 12, "cohesive_energy_eV_per_atom": 6.05, "band_gap_eV": 0.0, "states_at_fermi_level_per_eV_per_atom": 0.36, "unenhanced_sommerfeld_coefficient_mJ_per_K2_per_mol_of_atoms": 0.85, "density_g_per_cm3": 11.12, "volume_Å3_per_atom": 16.97, "magnetic_order": "none", "formation_energy_with_spin_orbit_eV_per_atom": -0.773, "band_gap_with_spin_orbit_eV": 0.0, "states_at_fermi_level_with_spin_orbit_per_eV_per_atom": 0.38, "dimensions_of_bonding": 3, "is_polar": false, "nearest_neighbours_Å": {"Si–Si": 2.37, "Au–Si": 2.49, "Hf–Si": 2.68}, "neighbours": {"Hf1": "7 Si at 2.68 to 2.91 Å, 1 Au at 3.17 Å and 6 Hf at 3.31 to 3.41 Å", "Hf2": "6 Si at 2.72 to 2.88 Å, 3 Au (2 at 3.05 and 1 at 3.20 Å) and 5 Hf (1 at 3.31, 2 at 3.38 and 2 at 3.41 Å)", "Au": "4 Si at 2.49 Å and 8 Hf (4 at 3.05, 2 at 3.17 and 2 at 3.20 Å)", "Si1": "2 Si at 2.37 and 2.42 Å (102° apart) and 7 Hf at 2.68 to 2.91 Å", "Si2": "1 Si at 2.37 Å, 2 Au at 2.49 Å and 6 Hf at 2.75 to 2.88 Å"}, "shortest_distances_of_other_pairs_Å": {"Au–Au": 3.8}, "lowest_mixture_of_other_formulas": [{"formula": "HfSi", "space_group": "Pnma", "share_of_atoms": 0.833, "formation_energy_eV_per_atom": -0.857, "structure_is_from": "the Materials Project"}, {"formula": "HfAu4", "space_group": "Pnma", "share_of_atoms": 0.139, "formation_energy_eV_per_atom": -0.433, "structure_is_by_analogy": true}, {"formula": "Si", "share_of_atoms": 0.028}], "energy_above_that_mixture_meV_per_atom": 12}, "repeats": [{"of": "relaxation and ground state", "report": ["VASP relaxed Hf₄AuSi₄ again in r²SCAN, from our DFT code's structure but with its own starting spins, with VASP's own PAW files and energies of the elements. Our DFT code's values are in brackets.", "It has space group C2/m, with a = 9.750 Å (9.756 Å), b = 3.800 Å (3.799 Å), c = 8.805 Å (8.813 Å), β = 110.76° (110.73°), and no atom shifted by more than 0.003 Å within the cell.", "Formation energy: −0.767 eV per atom (−0.763).", "Volume: 16.95 Å³ per atom (16.97).", "Gap: 0.00 eV (0.00)."], "run_times": {"this_calculation": ["The learned potential PET-OMat, finite-difference Hessian to precondition DFT's relaxation, 2 runs (9 atoms): 8 s each on 4 vCPUs (AMD EPYC)."]}}], "notes_on_the_results": {"notes": ["The relaxed crystal is itself among the listed phases, one built by analogy with a form of Hf₄CuSi₄.", "No lower state came from starting with parallel spins."]}, "run_times": {"relaxation_and_ground_state": ["The learned potential PET-MAD, first guess at the structure, which DFT may not use (9 atoms): 17 s on 4 vCPUs (AMD EPYC).", "Our DFT code, r²SCAN single point, 2 runs (9 atoms): 10 s (240 k-points, light settings) and 17 s (72 k-points, spin-polarised) on 4 vCPUs (AMD EPYC).", "Our DFT code, r²SCAN single point, 3 runs (9 atoms): from 8 s (240 k-points, spin-polarised, light settings) to 13 s (675 k-points) on 16 vCPUs (AMD EPYC), summing to 31 s.", "Our DFT code, r²SCAN relaxation (9 atoms, 240 k-points, 5 steps): 11 s on 16 vCPUs (AMD EPYC).", "Our DFT code, r²SCAN single point with band energies (9 atoms, 288 k-points, bands at 432 k-points): 24 s on 16 vCPUs (AMD EPYC).", "Our DFT code, r²SCAN single point with density of states (9 atoms, 144 k-points, 1,152-point k-mesh for the density of states): 12 s on 16 vCPUs (AMD EPYC).", "Our DFT code, r²SCAN+SOC single point with density of states (9 atoms, 144 k-points, 1,152-point k-mesh for the density of states): 43 s on 16 vCPUs (AMD EPYC).", "Together these used 35 vCPU-minutes."]}}